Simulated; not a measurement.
{"formula": "ScPSe3S", "space_group": "P-1", "property": "band gap", "method": {"name": "HSE06, without phonons or spin–orbit coupling, but for the values that name the coupling", "program": "dft", "known_error": "In our tests on 150 semiconductors to which it gave 1 to 4 eV, HSE06 missed the measured gap by 0.3 eV on average, and was up to about 1 eV too narrow in ionic ones."}, "notes": ["HSE06's band edges were sought on its k-mesh, at points where the ground state's bands lie at or near their edges, and where its own levels pointed to a narrower gap. So a place that symmetry doesn't fix is usually taken from those bands, and is only rough.", "Coordinates of k are in the reciprocal axes of the conventional cell."], "structure": {"cell": {"a": 6.499, "b": 6.728, "c": 6.955, "alpha": 84.63, "beta": 89.45, "gamma": 78.54}, "sites": [["Sc", "2i", 0.2114, 0.1869, 0.0653], ["P", "2i", 0.3133, 0.7764, 0.8094], ["Se", "2i", 0.0642, 0.0531, 0.7401], ["Se", "2i", 0.119, 0.5439, 0.787], ["Se", "2i", 0.4127, 0.2636, 0.374], ["S", "2i", 0.4138, 0.7886, 0.0874]], "relaxed_in": "r²SCAN+rVV10", "starting_structure": "a calculated one from the Open Quantum Materials Database"}, "values": {"band_gap_eV": 2.0, "gap_type": "indirect", "valence_top_at": "near k = (−0.33, 0.03, 0.14)", "conduction_bottom_at": "Γ", "least_direct_gap_eV": 2.07, "least_direct_gap_at": "Γ", "band_gap_with_spin_orbit_eV": 1.98}, "ground_state": {"method": "r²SCAN+rVV10", "program": "dft", "energy_above_hull_meV_per_atom": 5, "band_gap_eV": 1.42, "magnetic_order": "none"}, "notes_on_the_results": {"notes": ["The gap with spin–orbit coupling is HSE06's, less the 0.02 eV that the coupling takes from the gap in r²SCAN on this structure."]}, "run_times": {"this_property": ["HSE06 single point with band energies (12 atoms, 60 k-points, bands at 6 k-points): 29 s on 32 vCPUs (AMD EPYC).", "r²SCAN single point (12 atoms, 36 k-points): 13 s on 4 vCPUs (AMD EPYC).", "r²SCAN single point (12 atoms, 144 k-points): 13 s on 16 vCPUs (AMD EPYC).", "r²SCAN single point with band energies (12 atoms, 36 k-points, bands at 101 k-points): 11 s on 16 vCPUs (AMD EPYC).", "r²SCAN single point with band energies (12 atoms, 36 k-points, bands at 22 k-points): 18 s on 4 vCPUs (AMD EPYC).", "r²SCAN+SOC single point with band energies (12 atoms, 36 k-points, with a search for the band edges over many further k-points): 17 s on 16 vCPUs (AMD EPYC).", "Together these used 28 vCPU-minutes.", "Of these, the runs added for a study of the band edges with spin–orbit coupling (methods run: r²SCAN, r²SCAN+SOC) used 13 vCPU-minutes.", "A calculation may also rest on runs that weren't added for it."]}}